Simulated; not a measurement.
{"formula": "CaMgAgZn", "space_group": "F-43m", "property": "orbital make-up of the electronic states", "method": {"name": "r²SCAN, with Löwdin's projections of the states", "program": "our DFT code", "known_error": "In our tests on 61 crystals, our DFT code and VASP agreed within 0.05 eV on a centre and 1 point on a share nine times in ten, but another choice of orbitals often changes a share by 10 to 60% of itself, and typically moves a centre by 0.1 eV, or by 0.3 for an early metal's d and 0.7 for a metal's p."}, "notes": ["Our DFT code projects the states on free atoms' orbitals, made orthogonal by Löwdin's method, and our own script averages over energy, so counts and shares are approximate.", "A shell's centre is the mean energy of the middle 80% of its filled states, over all its element's atoms, and its marks are the means around their 10% and 90% points. Its count includes its share of the bonds, so a formally empty shell has one too.", "In our tests against measurement (in arXiv:1505.05245 and arXiv:2007.11150), r²SCAN put the d states of Zn and Cd 1.6 to 3.2 eV too high.", "Energies are from the Fermi level, and states are counted down to −12 eV, or −17 for Zn 3d. A shell may have gaps between its marks, so its centre is a mean and needn't be a level. Weight in a distant band can pull a mark far out, and the centre too.", "Densities of states are of both spins, and are converged to about 5%, except beside narrow peaks and in dips. Those at the Fermi level are averaged over about 0.1 eV, so beside a steep edge they take in its tail.", "The empty d shell of Ca is projected on for the shares, and not for the counts.", "The d shell of Ca is wide enough to take in part of the neighbours' states, so its weight at the Fermi level can be too high."], "caution": "Some of these results are doubtful; see the notes after them.", "structure": {"cell": {"a": 6.975}, "sites": [["Ca", "4a", 0, 0, 0], ["Mg", "4b", 0.5, 0.5, 0.5], ["Ag", "4c", 0.25, 0.25, 0.25], ["Zn", "4d", 0.75, 0.75, 0.75]], "relaxed_in": "r²SCAN", "starting_structure": "a calculated one from the Alexandria database"}, "values": {"filled_shells": {"Ag 4d": {"electrons_per_atom": 9.9, "centre_eV": -5.04, "lower_mark_eV": -5.4, "upper_mark_eV": -4.7}, "Zn 3d": {"electrons_per_atom": 10.0, "centre_eV": -7.35, "lower_mark_eV": -7.4, "upper_mark_eV": -7.3}}, "states_at_the_fermi_level_per_eV_per_atom": 0.5, "mean_states_per_eV_per_atom_in_ranges_from_the_fermi_level": {"−1.5 to 0 eV": 0.39, "−0.3 to 0 eV": 0.49, "0 to 0.3 eV": 0.51, "0 to 1.5 eV": 0.37}, "shares_at_the_fermi_level_percent": {"Ca 3d": 40, "Ag 4d": 2, "the rest": 58}, "states_at_the_fermi_level_per_eV_per_atom_of_its_element": {"Ca 3d": 0.79, "Ag 4d": 0.033, "Zn 3d": 0.004}}, "ground_state": {"method": "r²SCAN", "program": "our DFT code", "energy_above_hull_meV_per_atom": 78, "magnetic_order": "none"}, "notes_on_the_results": {"notes": ["Within 1.5 eV of the Fermi level the density of states, per eV and atom and averaged over about 0.1 eV, is highest (0.51) at +0.20 eV. Within 1.5 eV of the Fermi level it is lowest (0.23) at +1.10 eV.", "The rest of the states lies in shells that aren't named, such as most elements' outer s, or in no orbital, as between the atoms. At the Fermi level it is so large that the named shells are a poor description. Most metals' empty p shells aren't projected on, so their neighbours' counts and shares take in part of that weight."]}, "run_times": {"this_property": ["Our DFT code, r²SCAN single point with density of states, 2 runs (4 atoms, 9×9×9 k-mesh, 16×16×16 k-mesh for the density of states): 14 to 15 s each on 4 vCPUs (AMD EPYC).", "Of these, the runs added for the analysis of the shells (methods run: r²SCAN) used 56 vCPU-seconds.", "Of these, the runs added for the analysis of the Fermi level (methods run: r²SCAN) used 60 vCPU-seconds.", "A calculation may also rest on runs that weren't added for it."]}}